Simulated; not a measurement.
{"formula": "Li2Eu5O8", "space_group": "C2/m", "property": "band gap", "method": {"name": "HSE06, without phonons or spin–orbit coupling", "program": "our DFT code", "known_error": "In our tests on three rock-salt chalcogenides of divalent europium, HSE06's gap was 1 to 1.5 eV narrower than the measured one, and we have no test on its other compounds."}, "notes": ["With divalent europium this gap depends on the code: VASP's is usually about 0.3 eV narrower than our DFT code's.", "HSE06's band edges were sought on its k-mesh, at points where the ground state's bands lie at or near their edges, and where its own levels pointed to a narrower gap. So a place that symmetry doesn't fix is usually taken from those bands, and is only rough.", "HSE06 with spin–orbit coupling isn't set up here for magnets.", "Coordinates of k are in the reciprocal axes of the conventional cell.", "The remaining notes are on the crystal's structure and ground state.", "r²SCAN can make the volume of a compound of divalent Eu 5% too small.", "r²SCAN can choose the wrong magnetic order in a metal."], "caution": "The crystal's structure or ground state is in some doubt; see the notes after the results.", "values": {"band_gap_eV": 0.54, "gap_type": "direct", "valence_top_at": "near k = (0, 0.44, 0)", "conduction_bottom_at": "near k = (0, 0.44, 0)", "least_direct_gap_eV": 0.54, "band_gap_with_spin_orbit_eV": null}, "structure": {"cell": {"a": 13.471, "b": 3.493, "c": 9.635, "beta": 119.56}, "sites": [["Li", "4i", 0.3089, 0, 0.7369], ["Eu", "2a", 0, 0, 0], ["Eu", "4i", 0.1098, 0, 0.4351], ["Eu", "4i", 0.3332, 0, 0.1857], ["O", "4i", 0.0809, 0, 0.6573], ["O", "4i", 0.2657, 0, 0.3829], ["O", "4i", 0.319, 0, 0.9353], ["O", "4i", 0.4592, 0, 0.7745]], "relaxed_in": "r²SCAN", "starting_structure": "a calculated one from the Materials Project"}, "ground_state": {"method": "r²SCAN", "program": "our DFT code", "energy_above_hull_meV_per_atom": 14, "band_gap_eV": 0.0, "magnetic_order": "ferromagnetic"}, "notes_on_the_results": {"notes": ["Both edges belong to the majority spin.", "The conduction bands are as low at the zone-boundary point k = (1, 0, −0.5), to within 0.01 eV.", "The structure was relaxed as a metal's, since r²SCAN leaves it no gap.", "The remaining notes are on the crystal's structure and ground state.", "Its Eu has a moment of about 6 μB, which marks it as trivalent, or nearly so. The real trivalent ion has no moment in its ground state, since its orbital moment, which is left out here, cancels its spin. r²SCAN also puts its one empty majority-spin 4f level at or just above the Fermi level, which closes any real gap or makes it far too narrow.", "r²SCAN puts europium's filled 4f states too high, which often closes a gap, and then makes its magnetic order unreliable. In that functional the crystal's electrons nearly fill whole bands, so the real one may well be a semiconductor."]}, "run_times": {"this_property": ["Our DFT code, HSE06 single point with band energies, 3 runs (15 atoms, 108 k-points, spin-polarised): from 23 min to 29 min (both of those: bands at 11 k-points) on 16 vCPUs (AMD EPYC), summing to 78 min.", "Our DFT code, PBEsol+U single point (15 atoms, 24 k-points, spin-polarised): 27 s on 4 vCPUs (AMD EPYC).", "Our DFT code, PBEsol+U search for the lowest filling of the orbitals (15 atoms, 24 k-points, spin-polarised, light settings): 3.1 min on 4 vCPUs (AMD EPYC).", "Our DFT code, PBEsol+U single point (15 atoms, 24 k-points, spin-polarised): 11 s on 4 vCPUs (AMD EPYC).", "Our DFT code, HSE06 single point with band energies, with its SCF unconverged (15 atoms, 108 k-points, bands at 11 k-points, spin-polarised): 2.0 min on 16 vCPUs (AMD EPYC).", "Together these used 22 vCPU-hours."]}}